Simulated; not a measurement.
{"what": "the B 1s, Si 2p and O 1s XPS lines at a defect", "defect": "a dangling bond on Si, backed by three Si (a centre of the Pb family)", "passivant": "B in place of the Si", "place": "0.9 Å into the Si from interface 1, Si(001) under SiO₂", "stack": "SiO₂ on Si(001) (model 3)", "series": ["XPS lines: one dangling bond's passivants (at H106, a dangling bond on Si, backed by three Si (a centre of the Pb family)) in a stack of SiO₂ on Si(001) (model 3), by the passivant", "XPS lines: B in place of the X (X is the site's own atom), at the dangling bond that H106 leaves in a stack of SiO₂ on Si(001) (model 3), and in stacks of the same bonding, by the channel's share of Ge"], "model": "The clean cell has 208 atoms and is 10.9 × 10.9 Å in the plane. It repeats 18 Å of Si and 12 Å of amorphous SiO₂, with no vacuum. In the plane the Si has r²SCAN's lattice constant (a = 5.444 Å). The film is one small, fully bonded network of about 2.2 g/cm³, which stands in for the glass. The channel's atoms with one, two and three bonds to O number 2, 5 and 2 at interface 1, and 2, 5 and 0 at interface 2. The cell is one of 48 networks that were annealed by switching bonds under a model of springs, with six H atoms on chosen sorts of site. The learned potential PET-MAD relaxed the lowest, and r²SCAN chose among eight for a low energy, a clean gap, a small field in the channel and a usual density. The cell was aged until 47 anneals and pushes with PET-MAD proposed nothing that r²SCAN put 0.01 eV lower. r²SCAN then relaxed its atoms and its period. A real interface has many local structures, and this is only one. The disorder of so small a cell leaves a built-in field of about 0.5 V/nm in the film, in HSE06, which shifts its levels with depth.", "method": "XPS binding energies by ΔSCF in VASP 6.6.1, with plane waves to 420 eV and PAW potentials, in the screened hybrid HSE06, the meta-GGA r²SCAN and the GGA PBEsol, each self-consistent. A binding energy is the total energy with one core electron taken from one atom, less the ground state's, with the atoms held. The valence electrons relax about the hole. The hole is spherical and has no spin, and the other core electrons are frozen, so there are no multiplets, spin–orbit splittings, satellites or widths. The structures were relaxed beforehand in our DFT code's HSE06. The runs have the one k-point (¼, ¼, ¼). The electron leaves the cell, and the hole's periodic images are removed by this study's own solution of Komsa and Pasquarello's model, with the layers' calculated optical permittivities. That leaves a lone hole at its nearest interface, with the thick layer on each side going on for ever, and with any layer of under 8.5 Å between them as it is. No layer has free carriers. The defect has the lowest form that a search found near its site, from starts that were built by rule or proposed by learned potentials. It's named as it was built, and its bonds show what it became. Only a few of the added and near atoms have a hole. Most near ones were picked for a bond to an added atom or for the largest change of their potential in our DFT code, so they aren't typical. Each charge has the spin that a search for lower electronic states found in our DFT code, and keeps it with the hole. Of the charges that stayed at the defect, those given are up to three that HSE06 has lowest as the Fermi level crosses the gap of Si, with the one at its top, and the neutral one of a bare O vacancy. None under −4 was tried, and those over +4 only for some impurities and added protons. The defect's own images are removed by that model too, with static permittivities, and its cell is lined up with the clean stack at the far atoms. The PAW files are B_GW, H, O and Si_GW. VASP's warning from BRMIX comes once, as a charged cell's run starts from neutral atoms' densities, and is harmless there. Where mixing didn't settle, a run went on by direct minimisation, and any error from FEXCP is that first try's.", "known_errors": "Against measurements, this study's HSE06 values (r²SCAN's at metals) were off on average by 0.32 eV (28.4%) in 55 shifts of atoms at interfaces or defects (with the right sign in 50 of the 51 of 0.3 eV or more), 0.33 eV (12.1%) in 16 shifts between layers (with the right sign in 16 of the 16 of 0.3 eV or more) and 0.42 eV (42% of a typical shift of 1 eV) in 38 lines counted from another element's or from a metal's Fermi level. Our marks are 25% with nine right signs in ten for each of the first two groups, and 0.5 eV for the third. By those, the first misses. Without GeO₂'s values, whose miss led us to change Ge's PAW file, the first group was 0.29 eV (26.6%) off, and the first misses. 49 more measured values have no calculated one. A measured peak's assignment to a bonding is itself often inferred, and some were measured on another shell, as Ga's and Ge's 3d. Of the shifts in the first two groups, Si's 36 were 0.20 eV (10.8%) off; O's 12 were 0.50 eV (32.1%) off. As a test of the frozen core, HSE06's shifts between gas molecules were set against all-electron ΔSCF in PySCF: B 1s was, in one shift, 0.33 eV (7%) too large; Si 2p was, on average over 5 shifts, 0.26 eV (12%) too large; O 1s was, on average over 15 shifts, 0.02 eV (1%) off. In r²SCAN, a cell of twice the area moved six shifts in three clean stacks by up to 0.04 eV (4% of a shift of 1 eV), and a 4 × 4 mesh of k-points by up to 0.01. A shift between two layers includes this model's interface dipole. Its error can only be judged from the band offsets, which have the functional's own error too. In our DFT code's HSE06 its barrier for holes from Si into amorphous SiO₂, as a mean over its interfaces, is 0.69 eV (15%) under the median of 4 laboratories' measurements. Over this study's defects the size checks average 0.02, 0.03 and 0.07 eV at charges 0, ±1 and ±2 (about 9, 3 and 6% of the initial-state changes), though far-reaching forms have none. At ±3 and ±4, where few have one, the correction for the defect's images averages 0.4 eV (25%). No higher charge has one, so those are the least sure. ", "notes": ["An unpaired electron splits the lines of the atoms that it lies on, and the values are of the mean.", "No value is given where it wasn't run, as r²SCAN's hole had drawn electrons into an empty level. That is so in HSE06 for B209 in charge 0.", "No value is given where the hole pulls an empty level under the filled ones, and draws electrons into it, which sudden photoemission need not do. That is so in r²SCAN and PBEsol for B209 in charge 0.", "No value is given where the far atoms' levels don't move as a lone hole would move them, so that its images can't be removed. That is so in PBEsol for B209 in charge −1, Si105 in charge −1 and O174 in charge −1."], "conventions": "A shift is positive where the binding energy is higher, and counts from a layer's mean line in the clean stack: Si 2p from that of the Si and O 1s from that of the amorphous SiO₂. A mean line is that of the layer's regular inner atoms, with their mean initial state and the mean screening of up to three of them. A shift's initial-state part is that of the core's Kohn–Sham level in the ground state, and its final-state part is the rest, which comes from how the hole is screened. Each binding energy is calculated as a difference from the same line in a gas, and put on an absolute scale by the measured B 1s at 202.85 eV in BF₃ (as given in Beach, Lawrence Berkeley Laboratory report LBL-19459, 1985), Si 2p at 107.3 eV in SiH₄ (as given in Ozaki, arXiv:1607.05544, 2016) and O 1s at 539.9 eV in H₂O (as given in Huang, J. Chem. Theory Comput., 20, 7990, 2024). A shift uses no measured value. The valence edge of Si is its bulk's, at the layer's middle in the clean stack, in each functional's own bands, and a crystal's includes spin–orbit coupling. Its distance from this cell's last filled level is our DFT code's, with r²SCAN's for PBEsol. A measurement from the Fermi level is higher by that level's height over the edge. An IAO charge is an atom's charge in our DFT code's intrinsic atomic orbitals, in HSE06, without the hole. Atoms keep their numbers in the clean stack. A depth counts from the plane that divides two layers, which an interface's own atoms can lie on either side of. Both interfaces are Si(001) under SiO₂. Added atoms follow the last. A change is an atom's binding energy with the defect, less its own in the clean stack. Places in Å count from the defect's centre, with z across the layers. In the model of the images the defect is three Gaussian charges of either sign, at that centre and 4 Å above and below it, which add up to its own and are fitted to the far atoms' levels.", "mean_lines_of_the_clean_stack": [{"line": "Si 2p", "layer": "Si", "inner_atoms": 72, "of_which_a_hole_counts_in_the_mean": 1, "shift_eV": "the zero", "Si 2p binding energy from the valence edge of Si, eV": {"HSE06": 99.15, "r²SCAN": 99.28, "PBEsol": 99.6}, "standard_deviation_of_their_initial_state_shifts_in_PBEsol_eV": 0.08, "slope_of_the_layer's_initial_state_shifts_along_z_in_PBEsol_eV_per_nm": -0.02, "part of the line that is screening by the other layers, in the continuum model, eV": 0.02}, {"line": "Si 2p", "layer": "amorphous SiO₂", "inner_atoms": 17, "of_which_a_hole_counts_in_the_mean": 3, "shift_eV": {"HSE06": 4.18, "r²SCAN": 4.29, "PBEsol": 3.9}, "Si 2p binding energy from the valence edge of Si, eV": {"HSE06": 103.33, "r²SCAN": 103.57, "PBEsol": 103.5}, "standard_deviation_of_their_initial_state_shifts_in_PBEsol_eV": 0.23, "slope_of_the_layer's_initial_state_shifts_along_z_in_PBEsol_eV_per_nm": 0.71, "part of the line that is screening by the other layers, in the continuum model, eV": -0.23}, {"line": "O 1s", "layer": "amorphous SiO₂", "inner_atoms": 27, "of_which_a_hole_counts_in_the_mean": 3, "shift_eV": "the zero", "O 1s binding energy from the valence edge of Si, eV": {"HSE06": 532.31, "r²SCAN": 532.62, "PBEsol": 532.79}, "standard_deviation_of_their_initial_state_shifts_in_PBEsol_eV": 0.16, "slope_of_the_layer's_initial_state_shifts_along_z_in_PBEsol_eV_per_nm": 0.71, "part of the line that is screening by the other layers, in the continuum model, eV": -0.23}], "the_same_atoms_in_the_clean_stack": [{"atom": "Si105", "place": "0.6 Å into the amorphous SiO₂ from interface 1", "bonds_angstrom": {"O200": 1.648, "O174": 1.654, "Si100": 2.307, "Si103": 2.368}, "iao_charge": 1.05, "Si 2p shift, eV": {"HSE06": 1.82, "r²SCAN": 1.85, "PBEsol": 1.64}, "parts_of_PBEsol's_shift_eV": {"initial_state": 0.88, "final_state": 0.76}}, {"atom": "O174", "place": "1.5 Å into the amorphous SiO₂ from interface 1", "bonds_angstrom": {"Si135": 1.625, "Si105": 1.654}, "bond_angles_degrees": [132], "iao_charge": -0.91, "O 1s shift, eV": {"HSE06": -0.81, "r²SCAN": -0.82, "PBEsol": -0.83}, "parts_of_PBEsol's_shift_eV": {"initial_state": 0.0, "final_state": -0.83}}], "with_the_defect": [{"charge": "0", "net_spin_moment_mu_B": 0, "Fermi levels at which our DFT code's HSE06 has it lowest of the charges that stayed at the defect, in eV over the valence edge of Si where that layer comes nearest, in a gap of 1.13 eV": [0.0, 1.11], "place": "1.2 Å into the Si from interface 1", "new_bonds_angstrom": {"Si92–B209": 2.01, "Si93–B209": 2.04, "Si105–B209": 1.98}, "atoms_with_a_hole": [{"atom": "B209", "which": "added", "place": "1.2 Å into the Si from interface 1", "bonds_angstrom": {"Si105": 1.984, "Si92": 2.006, "Si93": 2.039}, "bond_angles_degrees": [110, 123, 124], "iao_charge": -0.51}, {"atom": "Si105", "which": "bonded to the added B", "place": "0.5 Å into the amorphous SiO₂ from interface 1", "bonds_angstrom": {"O174": 1.649, "O200": 1.654, "B209": 1.984, "Si103": 2.41}, "iao_charge": 1.18, "Si 2p shift, eV": {"HSE06": 1.81, "r²SCAN": 1.79, "PBEsol": 1.52}, "parts_of_PBEsol's_shift_eV": {"initial_state": 0.82, "final_state": 0.7}, "change_eV": {"HSE06": -0.01, "r²SCAN": -0.07, "PBEsol": -0.12}, "parts_of_PBEsol's_change_eV": {"initial_state": -0.06, "final_state": -0.06}}, {"atom": "O174", "which": "3.0 Å from the defect's centre", "place": "1.3 Å into the amorphous SiO₂ from interface 1", "bonds_angstrom": {"Si135": 1.624, "Si105": 1.649}, "bond_angles_degrees": [134], "iao_charge": -0.91, "O 1s shift, eV": {"HSE06": -0.78, "r²SCAN": -0.83, "PBEsol": -0.87}, "parts_of_PBEsol's_shift_eV": {"initial_state": -0.04, "final_state": -0.83}, "change_eV": {"HSE06": 0.03, "r²SCAN": 0.0, "PBEsol": -0.04}, "parts_of_PBEsol's_change_eV": {"initial_state": -0.04, "final_state": 0.0}}], "near_atoms_angstrom": {"B209": [0.0, 0.0, 0.0], "Si105": [0.88, -0.67, 1.64], "Si92": [-1.42, -1.04, -0.96], "Si93": [1.13, 1.47, -0.85], "O174": [1.43, 0.62, 2.51], "O200": [0.24, -1.67, 2.79], "Si103": [2.51, -2.15, 0.66], "Si84": [-0.08, -2.41, -2.37], "Si87": [2.52, 0.21, -2.34], "Si82": [-0.17, 2.94, -2.18], "Si99": [-2.54, -2.7, 0.31], "Si83": [-2.88, 0.13, -2.41], "Si101": [2.86, 2.68, 0.34], "Si95": [1.4, -3.55, -0.94], "O208": [-1.35, -3.71, 0.83], "Si79": [1.21, -1.09, -3.77], "O107": [-3.29, 2.43, -0.44]}, "PBEsol's initial-state changes of the near atoms' lines, with no hole, eV": {"Si105 2p": -0.06, "Si92 2p": 0.01, "Si93 2p": 0.01, "O174 1s": -0.04, "O200 1s": -0.01, "Si103 2p": 0.03, "Si84 2p": 0.07, "Si87 2p": 0.04, "Si82 2p": 0.03, "Si99 2p": 0.01, "Si83 2p": 0.04, "Si101 2p": 0.03, "Si95 2p": -0.03, "O208 1s": -0.03, "Si79 2p": -0.01, "O107 1s": 0.01}}, {"charge": "−1", "net_spin_moment_mu_B": 1, "hirshfeld_spins_in_dft's_HSE06": {"B209": 0.44}, "Fermi levels at which our DFT code's HSE06 has it lowest of the charges that stayed at the defect, in eV over the valence edge of Si where that layer comes nearest, in a gap of 1.13 eV": [1.11, 1.13], "place": "1.1 Å into the Si from interface 1", "new_bonds_angstrom": {"Si92–B209": 1.98, "Si93–B209": 2.01, "Si105–B209": 1.95}, "atoms_with_a_hole": [{"atom": "B209", "which": "added", "place": "1.1 Å into the Si from interface 1", "bonds_angstrom": {"Si105": 1.947, "Si92": 1.98, "Si93": 2.008}, "bond_angles_degrees": [109, 121, 122], "iao_charge": -0.82, "B 1s binding energy from the valence edge of Si, eV": {"HSE06": 186.31, "r²SCAN": 186.55}}, {"atom": "Si105", "which": "bonded to the added B", "place": "0.4 Å into the amorphous SiO₂ from interface 1", "bonds_angstrom": {"O174": 1.668, "O200": 1.674, "B209": 1.947, "Si103": 2.394}, "iao_charge": 1.18, "Si 2p shift, eV": {"HSE06": 1.03, "r²SCAN": 1.08}, "change_eV": {"HSE06": -0.79, "r²SCAN": -0.78}}, {"atom": "O174", "which": "3.0 Å from the defect's centre", "place": "1.4 Å into the amorphous SiO₂ from interface 1", "bonds_angstrom": {"Si135": 1.612, "Si105": 1.668}, "bond_angles_degrees": [134], "iao_charge": -0.91, "O 1s shift, eV": {"HSE06": -1.44, "r²SCAN": -1.43}, "change_eV": {"HSE06": -0.62, "r²SCAN": -0.61}}], "near_atoms_angstrom": {"B209": [0.0, 0.0, 0.0], "Si105": [0.93, -0.73, 1.55], "Si92": [-1.32, -1.08, -1.0], "Si93": [1.16, 1.37, -0.89], "O174": [1.56, 0.52, 2.47], "O200": [0.29, -1.73, 2.72], "Si103": [2.57, -2.21, 0.62], "Si84": [-0.04, -2.47, -2.43], "Si87": [2.57, 0.16, -2.38], "Si82": [-0.09, 2.87, -2.23], "Si99": [-2.45, -2.76, 0.23], "Si83": [-2.81, 0.04, -2.46], "Si101": [2.9, 2.6, 0.25], "Si95": [1.47, -3.61, -1.01], "O107": [-3.25, 2.38, -0.53], "O208": [-1.29, -3.78, 0.75], "O190": [-3.22, -2.18, 1.55]}, "PBEsol's initial-state changes of the near atoms' lines, with no hole, eV": {"Si105 2p": -0.64, "Si92 2p": -0.5, "Si93 2p": -0.49, "O174 1s": -0.51, "O200 1s": -0.5, "Si103 2p": -0.42, "Si84 2p": -0.38, "Si87 2p": -0.39, "Si82 2p": -0.35, "Si99 2p": -0.37, "Si83 2p": -0.34, "Si101 2p": -0.33, "Si95 2p": -0.36, "O107 1s": -0.32, "O208 1s": -0.41, "O190 1s": -0.39}}], "agreement_of_the_functionals_on_the_changes": {"margin": 0.1, "all methods": {"on_each_atom's_sign": {"agree": 2, "disagree": 0, "too_close_to_tell": 2}, "on_each_pair's_order": {"agree": 5, "disagree": 0, "too_close_to_tell": 1}}, "r²SCAN against HSE06": {"on_each_atom's_sign": {"agree": 2, "disagree": 0, "too_close_to_tell": 2}, "on_each_pair's_order": {"agree": 5, "disagree": 0, "too_close_to_tell": 1}, "mean_difference": -0.0175, "mean_absolute_difference_as_percent_of_the_mean_size": 7.6, "mean_absolute_difference_in_changes_between_atoms_as_percent_of_their_mean_size": 8.1}, "PBEsol against HSE06": {"on_each_atom's_sign": {"agree": 0, "disagree": 0, "too_close_to_tell": 2}, "on_each_pair's_order": {"agree": 0, "disagree": 0, "too_close_to_tell": 1}, "mean_difference": -0.09, "mean_absolute_difference_as_percent_of_the_mean_size": null, "mean_absolute_difference_in_changes_between_atoms_as_percent_of_their_mean_size": null}}, "median minutes for one hole on 32 CPUs, with each functional starting from the last one's orbitals": {"PBEsol": 2.4, "r²SCAN": 3.5, "HSE06": 12.0}, "run_times": ["single points of the ground state in VASP, in PBEsol, then r²SCAN, then HSE06, 3 runs (207 to 208 atoms): 1,495 to 2,310 s each on 32 vCPUs (AMD EPYC, Intel Xeon).", "single points with a core hole in VASP, in PBEsol, then r²SCAN, then HSE06, 14 runs (207 to 208 atoms): 714 to 1,964 s each on 32 vCPUs (AMD EPYC, Intel Xeon).", "single points with a core hole in VASP, in PBEsol, then r²SCAN, 2 runs (207 atoms): 411 to 464 s each on 32 vCPUs (AMD EPYC, Intel Xeon)."]}